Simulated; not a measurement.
{"formula": "Sn5Ge3Br16", "space_group": "Cm", "property": "Mössbauer parameters", "of": {"nucleus": "119Sn"}, "method": {"name": "r²SCAN+rVV10", "program": "dft", "known_error": "In our tests its isomer shifts missed 27 measured ones by 0.12 mm/s on average, and its splittings were typically a quarter off, and too large for tin(II)."}, "notes": ["The parameters are for atoms at rest. Velocities are for the γ ray of 23.87 keV. The splitting has the sign of eQVzz, for the excited level's tabulated quadrupole moment Q of −132 mb (Stone, IAEA, INDC(NDS)-0833, 2021). A site's number counts its element's sites in the structure's order.", "The isomer shift is against CaSnO₃ or SnO₂, from the density at the nucleus by a straight line that is fitted to the measured shifts of 27 sites. How well it ranks similar crystals hasn't been tested.", "Spin–orbit coupling is left out, which can move the gradients at and beside Sn. In our tests it moved some heavy elements' by next to nothing, and Bi's in Bi₂Se₃ by over half.", "The remaining notes are on the crystal's structure and ground state.", "The gap of a halide in r²SCAN+rVV10 is typically 25 to 35% too narrow, by our tests."], "structure": {"cell": {"a": 14.457, "b": 8.259, "c": 13.524, "beta": 90.49}, "sites": [["Sn", "2a", 0, 0, 0], ["Sn", "2a", 0.1693, 0, 0.2471], ["Sn", "2a", 0.5104, 0, 0.7548], ["Sn", "4b", 0.4168, 0.2506, 0.4905], ["Ge", "2a", 0.6712, 0, 0.5097], ["Ge", "4b", 0.2598, 0.2369, 0.9847], ["Br", "2a", 0.003, 0, 0.348], ["Br", "2a", 0.1874, 0, 0.867], ["Br", "2a", 0.3435, 0, 0.094], ["Br", "2a", 0.3362, 0, 0.6098], ["Br", "2a", 0.4815, 0, 0.3651], ["Br", "2a", 0.667, 0, 0.8791], ["Br", "2a", 0.8093, 0, 0.6271], ["Br", "2a", 0.8392, 0, 0.1119], ["Br", "4b", 0.088, 0.2542, 0.6327], ["Br", "4b", 0.0906, 0.2448, 0.1254], ["Br", "4b", 0.2449, 0.2708, 0.3854], ["Br", "4b", 0.4001, 0.2643, 0.8661]], "relaxed_in": "r²SCAN+rVV10", "starting_structure": "a calculated one from the Alexandria database"}, "values": {"sites": {"Sn1": {"isomer_shift_mm_per_s": 4.17, "quadrupole_splitting_mm_per_s": 0.39, "Vzz_1e21_V_per_m2": -4.4, "asymmetry": 0.62, "Vzz_axis": "towards a neighbouring Br"}, "Sn2": {"isomer_shift_mm_per_s": 4.02, "quadrupole_splitting_mm_per_s": 0.43, "Vzz_1e21_V_per_m2": -5.13, "asymmetry": 0.02, "Vzz_axis": "at 43° to its shortest bond (to Br)"}, "Sn3": {"isomer_shift_mm_per_s": 4.13, "quadrupole_splitting_mm_per_s": 0.19, "Vzz_1e21_V_per_m2": -2.25, "asymmetry": 0.26, "Vzz_axis": "at 56° to its shortest bond (to Br)"}, "Sn4": {"isomer_shift_mm_per_s": 4.13, "quadrupole_splitting_mm_per_s": 0.23, "Vzz_1e21_V_per_m2": -2.67, "asymmetry": 0.55, "Vzz_axis": "at 44° to its shortest bond (to Br)"}}, "mean_isomer_shift_mm_per_s": 4.11}, "ground_state": {"method": "r²SCAN+rVV10", "program": "dft", "energy_above_hull_meV_per_atom": 46, "magnetic_order": "none"}, "notes_on_the_results": {"notes": ["By Löwdin's projections, Sn1's valence shell holds 1.97 s and 1.45 p electrons, of which the p orbital along the axis of Vzz holds 0.50 electrons, and the two across it 0.48 each on average; Sn2's valence shell holds 1.93 s and 1.48 p electrons, of which the p orbital along the axis of Vzz holds 0.53 electrons, and the two across it 0.48 each on average; Sn4's valence shell holds 1.96 s and 1.47 p electrons, of which the p orbital along the axis of Vzz holds 0.51 electrons, and the two across it 0.48 each on average. These counts move charge from anions to cations, so they compare only between sites with like neighbours, and to about 0.03 electron. In our tests an imbalance of under 0.2 electron followed the gradient poorly. In a few test crystals an s electron was worth about +3.6 mm/s of shift, and a p electron −0.4."]}, "run_times": {"this_property": ["r²SCAN+rVV10 single point with electric field gradients (24 atoms, 48 k-points): 75 s on 16 vCPUs (Intel Xeon).", "r²SCAN+rVV10 single point (24 atoms, 48 k-points): 58 s on 16 vCPUs (Intel Xeon).", "Together these used 35 vCPU-minutes."]}}